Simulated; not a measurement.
{"formula": "RbI", "space_group": "Fm-3m", "property": "relaxed structure and ground state", "method": {"name": "rev-vdW-DF2", "program": "VASP 6.6.1", "in_general": "The crystal is relaxed with density functional theory in VASP, a plane-wave PAW code, using rev-vdW-DF2, a nonlocal van der Waals functional, with spin. DFT starts from a learned potential's guess (PET-MAD or PET-OMat) where that lies near the starting structure, and from the starting structure too where the guess goes far. A few collinear magnetic orders are tried wherever a moment survives, and the relaxation keeps the starting symmetry unless such an order lowers it. All this is at 0 K, for perfectly ordered crystals, without zero-point energy, spin–orbit coupling or a Hubbard U. VASP gives the energies, forces and stresses, and our own optimiser moves the atoms and the cell, with the stress corrected for the finite cutoff.", "caveats": ["Spin–orbit coupling, which is left out, may narrow this gap. In our tests on 207 iodides, pooled over methods from PBE and r²SCAN to hybrids and G₀W₀, it took 0.2 eV off the gap in the median, and up to 0.5."]}, "values": {"volume_Å3_per_atom": 49.0, "density_g_per_cm3": 3.6, "formation_energy_eV_per_atom": -1.533, "band_gap_eV": 3.72, "least_direct_gap_eV": 3.72, "magnetic_order": "none"}, "structure": {"cell": {"a": 7.319}, "sites": [["Rb", "4a", 0, 0, 0], ["I", "4b", 0.5, 0.5, 0.5]], "relaxed_in": "rev-vdW-DF2", "starting_structure": "a measured one from the Crystallography Open Database", "before_relaxation": {"space_group": "Fm-3m", "cell": {"a": 7.329}, "sites": [["Rb", "4a", 0, 0, 0], ["I", "4b", 0.5, 0.5, 0.5]]}}, "measured": ["Measured at an unlisted temperature: a = 7.342 Å (Wyckoff, Crystal Structures, volume 1, 1963; COD 9008710). The relaxed volume is 0.9% smaller.", "The calculation began from the structure of COD 9009738 (the Crystallography Open Database).", "That cell is probably in kX units, and so 0.2% too short, which makes its volume 0.6% too small."], "notes_on_the_results": {"notes": ["Relaxed RbI: space group Fm-3m, 2 atoms in the primitive cell, 49.00 Å³ per atom, 3.60 g/cm³", "Neighbours: Rb has 6 I at 3.66 Å [RbI₆ octahedron]. I has 6 Rb at 3.66 Å.", "Formation energy: −1.533 eV per atom, from bcc Rb (space group Im-3m) and solid I₂ (space group Cmce).", "Magnetism: no moments survive from a start with parallel spins.", "Band gap (rev-vdW-DF2): 3.72 eV, direct, at Γ. Spin–orbit coupling, which is left out, may narrow this gap. In our tests on 207 iodides, pooled over methods from PBE and r²SCAN to hybrids and G₀W₀, it took 0.2 eV off the gap in the median, and up to 0.5."]}, "run_times": {"this_calculation": ["VASP, rev-vdW-DF2 single point (2 atoms, 4×4×4 k-mesh, spin-polarised, light settings): 13 s on 16 vCPUs (Intel Xeon).", "The learned potential PET-OMat, finite-difference Hessian to precondition DFT's relaxation, 2 runs (2 atoms): 6 to 8 s each on 4 vCPUs (AMD EPYC).", "VASP, rev-vdW-DF2 relaxation, 2 runs (2 atoms): 38 s (6×6×6 k-mesh, 3 steps) and 48 s (4×4×4 k-mesh, 4 steps) on 16 vCPUs.", "VASP, rev-vdW-DF2 single point with band energies (2 atoms, 5×5×5 k-mesh, bands at 31 k-points): 16 s on 16 vCPUs (AMD EPYC).", "Together these used 32 vCPU-minutes."]}}